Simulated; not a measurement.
{"formula": "PtAu2", "space_group": "P-3m1", "property": "band gap", "method": {"name": "HSE06, without phonons or spin–orbit coupling", "program": "dft", "known_error": "In our tests HSE06 closed several narrow gaps, of up to 0.3 eV, and an optical one of 0.75 eV. A zero can also be false where the real crystal has a lower symmetry."}, "values": {"band_gap_eV": 0.0, "band_gap_with_spin_orbit_eV": null}, "structure": {"cell": {"a": 2.855, "c": 7.082}, "sites": [["Pt", "1a", 0, 0, 0], ["Au", "2d", "1/3", "2/3", 0.3303]], "relaxed_in": "r²SCAN", "starting_structure": "a calculated one from the Alexandria database"}, "ground_state": {"method": "r²SCAN", "program": "dft", "energy_above_hull_meV_per_atom": 12, "band_gap_eV": 0.0, "band_gap_with_spin_orbit_eV": 0.0, "magnetic_order": "none"}, "notes_on_the_results": {"notes": ["HSE06 with spin–orbit coupling wasn't run, since so plain a metal would have no gap with it either."]}, "run_times": {"this_property": ["HSE06 single point with band energies (3 atoms, 400 k-points, bands at 4 k-points): 15 s on 16 vCPUs (AMD EPYC)."]}}